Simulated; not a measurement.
{"formula": "Ti3WN4", "space_group": "Pm-3m", "property": "relaxed structure and formation energy", "method": {"name": "r²SCAN", "program": "dft", "known_error": "On compounds other than oxides and halides in our tests, it missed measured formation enthalpies by 0.06 eV per atom and volumes by 1.6% on average. Its competing phases and elements may have used one too. Put on one zero, their energies agreed within 0.13 meV per atom in nine of ten, but about one magnetic run in fifty ended in another state."}, "notes": ["The values with spin–orbit coupling rest on a further run, with no atom moved. All the others leave it out.", "The hull is built from a list of measured and predicted phases of these elements, in the same method. Most of those were relaxed by a learned potential and then loosely by DFT, which in a few left the potential's cell as it was.", "In our tests the cohesive energies of 22 transition metals missed by 0.4 eV per atom on average, and a compound carries its elements' errors in proportion.", "The states at the Fermi level are averaged over about 0.1 eV.", "A label such as N1 counts that element's sites, in the structure's order.", "The formation energy is relative to ω-Ti (lower in r²SCAN than its usual form), bcc W and N₂ molecules.", "Our list of phases has no other structure of this formula, so none was compared."], "caution": "Some of these results are doubtful; see the notes after them.", "structure": {"cell": {"a": 4.253}, "sites": [["Ti", "3c", 0, 0.5, 0.5], ["W", "1a", 0, 0, 0], ["N", "1b", 0.5, 0.5, 0.5], ["N", "3d", 0.5, 0, 0]], "relaxed_in": "r²SCAN", "before_relaxation": {"source": "an ordered model of a disordered alloy, made by putting other elements into a structure from the Materials Project or the Crystallography Open Database and relaxing it with the learned potential PET-OMat", "space_group": "Pm-3m", "cell": {"a": 4.272}, "sites": [["Ti", "3c", 0, 0.5, 0.5], ["W", "1a", 0, 0, 0], ["N", "1b", 0.5, 0.5, 0.5], ["N", "3d", 0.5, 0, 0]]}}, "values": {"formation_energy_eV_per_atom": -1.439, "energy_above_hull_meV_per_atom": 138, "cohesive_energy_eV_per_atom": 6.59, "band_gap_eV": 0.0, "states_at_fermi_level_per_eV_per_atom": 0.49, "unenhanced_sommerfeld_coefficient_mJ_per_K2_per_mol_of_atoms": 1.16, "density_g_per_cm3": 8.28, "volume_Å3_per_atom": 9.62, "magnetic_order": "none", "formation_energy_with_spin_orbit_eV_per_atom": -1.432, "band_gap_with_spin_orbit_eV": 0.0, "states_at_fermi_level_with_spin_orbit_per_eV_per_atom": 0.49, "dimensions_of_bonding": 3, "is_polar": false, "nearest_neighbours_Å": {"Ti–N": 2.13, "W–N": 2.13}, "neighbours": {"Ti": "6 N at 2.13 Å, 8 Ti at 3.01 Å and 4 W at 3.01 Å [TiN₆ octahedron]", "W": "6 N at 2.13 Å and 12 Ti at 3.01 Å [WN₆ octahedron]", "N1": "6 Ti at 2.13 Å", "N2": "4 Ti at 2.13 Å and 2 W at 2.13 Å"}, "lowest_mixture_of_other_formulas": [{"formula": "TiN", "space_group": "Fm-3m", "share_of_atoms": 0.75, "formation_energy_eV_per_atom": -1.943, "structure_is_from": "the Materials Project"}, {"formula": "WN", "space_group": "Pm-3m", "share_of_atoms": 0.25, "formation_energy_eV_per_atom": -0.481, "structure_is_from": "OQMD"}], "energy_above_that_mixture_meV_per_atom": 138}, "notes_on_the_results": {"notes": ["A learned potential took the relaxation's first steps, and DFT finished it. Its relaxation looked for no distortion of lower symmetry, except any that an order of spins or orbitals brings. A separate calculation of its harmonic phonons, in the same method, gave an imaginary mode. That may mean that the crystal would distort at 0 K, but in a metal or a magnet it can also be only an error of that calculation. These values are for the structure as given.", "No lower state came from starting with parallel or opposed spins. The first, coarse run had moments, which died in the relaxation."]}, "run_times": {"relaxation_and_ground_state": ["The learned potential PET-MAD, first guess at the structure, which DFT may not use (8 atoms): 10 s on 4 vCPUs (AMD EPYC).", "r²SCAN single point, 10 runs: from 4 s (8 atoms, 500 k-points, spin-polarised, light settings) to 11 s (16 atoms, 6×6×6 k-mesh, spin-polarised, light settings) on 4 vCPUs (AMD EPYC), summing to 69 s.", "r²SCAN relaxation, 2 runs (8 atoms, 500 k-points, spin-polarised, 4 steps): 10 to 11 s each on 4 vCPUs (AMD EPYC).", "r²SCAN single point with band energies (8 atoms, 9×9×9 k-mesh, bands at 118 k-points): 5 s on 4 vCPUs (AMD EPYC).", "r²SCAN single point with density of states (8 atoms, 256 k-points, 2,048-point k-mesh for the density of states): 8 s on 4 vCPUs (AMD EPYC).", "r²SCAN+SOC single point with density of states (8 atoms, 256 k-points, 2,048-point k-mesh for the density of states): 7 s on 16 vCPUs (AMD EPYC).", "Together these used 9.4 vCPU-minutes."]}}